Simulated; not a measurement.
{"formula": "Ca2RuP4", "space_group": "Pbca", "property": "orbital make-up of the electronic states", "method": {"name": "r²SCAN, with Löwdin's projections of the states", "program": "our DFT code", "known_error": "In our tests on 61 crystals, our DFT code and VASP agreed within 0.05 eV on a centre and 1 point on a share nine times in ten, but another choice of orbitals often changes a share by 10 to 60% of itself, and typically moves a centre by 0.1 eV, or by 0.3 for an early metal's d and 0.7 for a metal's p."}, "notes": ["Our DFT code projects the states on free atoms' orbitals, made orthogonal by Löwdin's method, and our own script averages over energy, so counts and shares are approximate.", "A shell's centre is the mean energy of the middle 80% of its filled states, over all its element's atoms, and its marks are the means around their 10% and 90% points. Its count includes its share of the bonds, so a formally empty shell has one too.", "Energies are from the valence-band top, and states are counted down to −12 eV, or −17 for P 3p. A shell may have gaps between its marks, so its centre is a mean and needn't be a level. Weight in a distant band can pull a mark far out, and the centre too.", "The shares of the highest filled and the lowest empty state are means over any states that are degenerate with them. Those within 0.3 eV can differ, since a flatter band nearby can outweigh that state.", "The rest of the states lies in shells that aren't named, such as most elements' outer s, or in no orbital, as between the atoms. Most metals' empty p shells aren't projected on, so their neighbours' counts and shares take in part of that weight.", "The empty d shell of Ca is projected on for the shares, and not for the counts.", "The d shell of Ca is wide enough to take in part of the neighbours' states, so its weight in the filled states can be too high."], "caution": "The crystal's structure or ground state is in some doubt; see the notes after the results.", "values": {"filled_shells": {"Ru 4d": {"electrons_per_atom": 7.4, "centre_eV": -2.24, "lower_mark_eV": -5.5, "upper_mark_eV": -0.6}, "P 3p": {"electrons_per_atom": 3.9, "centre_eV": -3.25, "lower_mark_eV": -7.4, "upper_mark_eV": -0.8}}, "shares_within_0.3_eV_of_the_valence_band_top_percent": {"P 3p": 48, "Ru 4d": 41, "Ca 3d": 7, "the rest": 4}, "shares_within_0.3_eV_of_the_conduction_band_bottom_percent": {"P 3p": 35, "Ca 3d": 35, "Ru 4d": 18, "the rest": 11}, "shares_of_the_highest_filled_state_percent": {"P 3p": 50, "Ru 4d": 47, "Ca 3d": 1, "the rest": 2}, "shares_of_the_lowest_empty_state_percent": {"Ca 3d": 36, "P 3p": 35, "Ru 4d": 17, "the rest": 12}}, "structure": {"cell": {"a": 5.973, "b": 5.978, "c": 15.155}, "sites": [["Ca", "8c", 0.0044, 0.2192, 0.3368], ["Ru", "4a", 0, 0, 0], ["P", "8c", 0.0041, 0.2208, 0.1434], ["P", "8c", 0.1338, 0.1322, 0.5197]], "relaxed_in": "r²SCAN", "starting_structure": "a calculated one from the Alexandria database"}, "ground_state": {"method": "r²SCAN", "program": "our DFT code", "energy_above_hull_meV_per_atom": 67, "magnetic_order": "none"}, "notes_on_the_results": {"notes": ["The remaining notes are on the crystal's structure and ground state.", "In r²SCAN, a gap as narrow as this crystal's is often half the real one, or less."]}, "run_times": {"this_property": ["Our DFT code, r²SCAN single point with density of states, 2 runs (28 atoms, 75 k-points, 400-point k-mesh for the density of states): 63 to 71 s each on 16 vCPUs.", "Of these, the runs added for the analysis of the shells (methods run: r²SCAN) used 19 vCPU-minutes.", "Of these, the runs added for the analysis of the band edges (methods run: r²SCAN) used 17 vCPU-minutes.", "A calculation may also rest on runs that weren't added for it."]}}